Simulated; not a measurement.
{"formula": "YMnInS3", "space_group": "Cmcm", "property": "orbital make-up of the electronic states", "method": {"name": "r²SCAN, with Löwdin's projections of the states", "program": "our DFT code", "known_error": "In our tests on 61 crystals, our DFT code and VASP agreed within 0.05 eV on a centre and 1 point on a share nine times in ten, but another choice of orbitals often changes a share by 10 to 60% of itself, and typically moves a centre by 0.1 eV, or by 0.3 for an early metal's d and 0.7 for a metal's p."}, "notes": ["Our DFT code projects the states on free atoms' orbitals, made orthogonal by Löwdin's method, and our own script averages over energy, so counts and shares are approximate.", "A shell's centre is the mean energy of the middle 80% of its filled states, over all its element's atoms, and its marks are the means around their 10% and 90% points. Its count includes its share of the bonds, so a formally empty shell has one too.", "Energies are from the valence-band top, and states are counted down to −12 eV, or −17 for Y 4d, In 5s, In 5p and S 3p. A shell may have gaps between its marks, so its centre is a mean and needn't be a level. Weight in a distant band can pull a mark far out, and the centre too.", "The shares of the highest filled and the lowest empty state are means over any states that are degenerate with them. Those within 0.3 eV can differ, since a flatter band nearby can outweigh that state.", "The rest of the states lies in shells that aren't named, such as most elements' outer s, or in no orbital, as between the atoms. Most metals' empty p shells aren't projected on, so their neighbours' counts and shares take in part of that weight.", "The d shell of Y is wide enough to take in part of the neighbours' states, so its weight in the filled states can be too high.", "These states are calculated without spin–orbit coupling, which would split In 5p.", "The remaining notes are on the crystal's structure and ground state.", "r²SCAN can choose the wrong magnetic order, or give one to a crystal that really has none."], "caution": "The crystal's structure or ground state is in some doubt; see the notes after the results.", "values": {"filled_shells": {"Y 4d": {"electrons_per_atom": 1.8, "centre_eV": null, "lower_mark_eV": null, "upper_mark_eV": -1.2}, "Mn 3d": {"electrons_per_atom": 5.3, "centre_eV": -2.75, "lower_mark_eV": -4.2, "upper_mark_eV": -0.9}, "In 5s": {"electrons_per_atom": 1.9, "centre_eV": -2.92, "lower_mark_eV": -5.1, "upper_mark_eV": -0.7}, "In 5p": {"electrons_per_atom": 0.9, "centre_eV": null, "lower_mark_eV": null, "upper_mark_eV": -1.5}, "S 3p": {"electrons_per_atom": 4.8, "centre_eV": -2.69, "lower_mark_eV": -4.5, "upper_mark_eV": -0.9}}, "shares_within_0.3_eV_of_the_valence_band_top_percent": {"S 3p": 58, "Mn 3d": 23, "In 5s": 14, "In 5p": 2, "Y 4d": 2, "the rest": 3}, "shares_within_0.3_eV_of_the_conduction_band_bottom_percent": {"Mn 3d": 45, "Y 4d": 33, "S 3p": 8, "In 5p": 6, "the rest": 7}, "shares_of_the_highest_filled_state_percent": {"S 3p": 63, "In 5s": 19, "Mn 3d": 14, "Y 4d": 1, "In 5p": 1, "the rest": 3}, "shares_of_the_lowest_empty_state_percent": {"Mn 3d": 45, "Y 4d": 43, "S 3p": 5, "In 5p": 1, "the rest": 6}}, "structure": {"cell": {"a": 3.989, "b": 13.892, "c": 10.71}, "sites": [["Y", "4a", 0, 0, 0], ["Mn", "4c", 0, 0.4548, 0.25], ["In", "4c", 0, 0.7417, 0.25], ["S", "4c", 0, 0.0553, 0.25], ["S", "8f", 0, 0.3723, 0.0588]], "relaxed_in": "r²SCAN", "starting_structure": "a calculated one from the Open Quantum Materials Database"}, "ground_state": {"method": "r²SCAN", "program": "our DFT code", "energy_above_hull_meV_per_atom": 96, "magnetic_order": "antiferromagnetic"}, "notes_on_the_results": {"notes": ["Part of Y 4d lies far down, among the s bands, which pull its lower mark down to −12.0 eV, and can pull its centre too, which comes out at −3.84 eV, so neither is given as a value.", "Part of In 5p lies far down, among the s bands, which pull its lower mark down to −12.5 eV, and can pull its centre too, which comes out at −4.46 eV, so neither is given as a value.", "The remaining notes are on the crystal's structure and ground state.", "Without a U, the gap in r²SCAN of a compound with moments on an open d shell can be several times too narrow."]}, "run_times": {"this_property": ["Our DFT code, r²SCAN single point with density of states (24 atoms, 48 k-points, 384-point k-mesh for the density of states, spin-polarised): 86 s on 16 vCPUs (AMD EPYC)."]}}